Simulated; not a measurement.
{"formula": "Sr2MnCrN4", "space_group": "Pmmn", "property": "band gap and magnetic moments under pressure", "method": {"name": "r²SCAN, from cells of slightly less and more volume with the shape and atoms relaxed, at 0 K", "program": "dft", "known_error": "In our tests of r²SCAN on nine mostly stiff crystals without moments, the gap's dE/d ln V was on average 1.0 eV from the measured one and its dE/dP 7 meV per GPa, though a soft crystal's error per GPa can be many times that, and those tests say nothing of a magnet's slopes."}, "notes": ["The remaining notes are on the crystal's structure and ground state.", "r²SCAN can choose the wrong magnetic order, or give one to a crystal that really has none."], "caution": "Some of these results are doubtful; see the notes after them.", "structure": {"origin_choice": 2, "cell": {"a": 5.661, "b": 6.902, "c": 6.018}, "sites": [["Sr", "4e", 0.25, 0.0026, 0.2531], ["Mn", "2a", 0.25, 0.25, 0.7143], ["Cr", "2b", 0.25, 0.75, 0.6852], ["N", "4e", 0.25, 0.5291, 0.8323], ["N", "4f", 0.5083, 0.25, 0.491]], "relaxed_in": "r²SCAN", "starting_structure": "a calculated one from the Alexandria database"}, "values": {"gap_slope_with_pressure_meV_per_GPa": -12.5, "gap_slope_with_log_volume_eV": 1.32, "least_direct_gap_slope_with_log_volume_eV": 1.38, "log_moment_slope_with_log_volume": 0.32, "hydrostatic_bulk_modulus_GPa": 105}, "ground_state": {"method": "r²SCAN", "program": "dft", "energy_above_hull_meV_per_atom": 73, "band_gap_eV": 0.7, "magnetic_order": "antiferromagnetic"}, "notes_on_the_results": {"notes": ["With 2% less and more volume (steps of 0.02 in ln V), and the shape and atoms relaxed, in the same magnetic order, the pressure changes by +2.21 and −2.01 GPa, which is a bulk modulus of 105 GPa. Each 1% of volume changes a by 0.35%, b by 0.33% and c by 0.32%.", "The r²SCAN gap changes by −27 meV when squeezed and by +26 meV when stretched, so dE/d ln V is 1.32 eV and dE/dP is −12.5 meV per GPa.", "The least direct gap changes by −28 meV when squeezed and by +27 meV when stretched, so its dE/d ln V is 1.38 eV and its dE/dP is −13.0 meV per GPa.", "The integral of the spin density's size, which is 0.58 μB per atom, changes by −0.66% when squeezed and by +0.62% when stretched, so d ln m/d ln V is 0.32.", "In this method a strain lowers the structure's energy, so it is mechanically unstable, and these results are for it with its symmetry kept.", "The remaining notes are on the crystal's structure and ground state.", "Without a U, the gap in r²SCAN of a compound with moments on an open d shell can be several times too narrow."]}, "run_times": {"this_property": ["r²SCAN relaxation in a fixed cell, 7 runs (32 atoms, 90 k-points, spin-polarised): from 50 s (2 steps) to 1.7 min (6 steps) on 16 vCPUs (AMD EPYC), summing to 9.7 min.", "r²SCAN single point with band energies, 3 runs (32 atoms, 90 k-points, bands at 36 k-points, spin-polarised): 34 to 52 s each on 16 vCPUs (AMD EPYC), summing to 2.3 min.", "Together these used 3.2 vCPU-hours."]}}